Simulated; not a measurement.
{"title": "A matched pair for the selective deposition of SiO₂: SiH₃(NiPr₂), with BuSH as the inhibitor, on Mo(110) and on SiO₂", "precursor": "SiH₃(NiPr₂) [(diisopropylamino)silane]", "inhibitor": "BuSH [butanethiol]", "co-reactant": "H₂O [water]", "series": ["Selective deposition: SiH₃(NiPr₂) [(diisopropylamino)silane], after BuSH [butanethiol], on two surfaces. The first is each member in turn, and the second is amorphous SiO₂ with 4.1 OH per nm²", "Selective deposition: each precursor, after BuSH [butanethiol], on two surfaces. The first is bare Mo(110), and the second is amorphous SiO₂ with 4.1 OH per nm²"], "method": "Plane-wave PAW DFT, on periodic slabs. Learned potentials quenched any glass and proposed the poses and paths, and r²SCAN+rVV10 refined the lowest, so it gives the structures, bond lengths and charges. The other functionals' energies are single points on those structures, with hybrids only where the slab has a gap. A lower pose or path may exist, and only a few sorts of first reaction were searched. On a layer those were up to three sorts at what is left of the surface, and one attack on the inhibitor.", "known_errors": "Such calculations failed our test of whether they predict a measured selectivity. A kinetic rule, which we fixed beforehand, turned their energies into a call of growth on one surface, on the other, or with no selectivity. It was right for 22 of 50 published cases (44%), where always saying “no selectivity” is right for 25. Of the 25 selective cases it got 6 and had 3 backwards, and it called 9 of the other 25 selective. Where all the functionals agreed it was right for 19 of 38. On 24 further cases it got 11, as does that same guess. This tests the slabs, the energies and that rule together, and says nothing of any one energy's accuracy. The simpler comparisons of rates that are given here weren't tested themselves, and neither they nor the methods' agreement should be read as a forecast of whether or where a film grows. Each surface is one small, ideal patch, which is taken to stay as it is. A rate is that of the most reactive site that was found, however scarce, so a face with few such sites can seem as reactive as one with many. Steps, grain boundaries, dirt, later reactions, the precursor's decomposition in the gas and the growth of nuclei are left out, so a ratio of first steps' rates isn't a film's selectivity. This method's transition states missed our check against measurements: r²SCAN+rVV10 put 18 of 19, mostly of small molecules on silicon and metals, lower against the gas than experiments do, and was off by 0.38 eV on average (76% of their mean size, or 3.7 decades in a rate at 250 °C), and rev-vdW-DF2 by 0.30 eV (59%). A second check judged r²SCAN+rVV10's mean errors by pass marks that we fixed beforehand. Its measurements are mostly of small molecules, and its desorptions mostly of weakly bound ones, near 200 K. The 55 free-energy barriers to desorption from metals were 22% off, mostly too high, which passes, but is no better than guessing one value for all (rev-vdW-DF2 was 30% off, mostly too low, and misses). Without Au and Ag r²SCAN+rVV10's error is 32%, which would miss. The 31 on bare oxides and graphite were 18% off, which passes (rev-vdW-DF2 was 29% off, and misses). The 20 prefactors of desorption were 1.5 decades off, mostly too high, which only just passes, but is no better than guessing one value for all. The 16 free-energy barriers to a first reaction on metals were 26% off, mostly too low, which misses (rev-vdW-DF2 was 26% off, mostly too low, and misses). The 14 free-energy barriers to a layer's decomposition on metals were 51% off, mostly too high, which misses, and is no better than guessing one value for all (rev-vdW-DF2 was 50% off, and misses). The worst was four times too high, in a perfect layer that left its fragments no free site, and 3 more layers gave no value. The 10 chances that a precursor reacts at a collision were 4.2 decades off, too high in 8, which misses, and is no better than guessing one value for all (rev-vdW-DF2 was 4.0 decades off, too high in 8, and misses). About half of those references are our estimates from the dose that saturates a face, whereas the calculation is for its best site. The 12 chances that H₂ or CH₄ reacts at a collision with a metal were 1.6 decades off, too high in 12, which passes (rev-vdW-DF2 was 1.0 decades off, too high in 10, and passes). The 43 full layers' densities were 27% off, which misses. On metals the outcome was right for 42 of 43 molecules that react on heating, and 18 of 27 that leave whole, which misses. Another 5 of its slowest cases hadn't ended. No rate was checked for a precursor of Mo, Ru or Hf, on a native oxide, or for any precursor on a layer. The SiO₂ slab isn't in its lowest form. The values here count from the slab as it was prepared, unless they say otherwise.", "definitions": "Energies are electronic ones, in eV, with no zero-point term. A binding energy, a top and a reaction energy count from the surface and the molecule apart, and are negative where they lie lower. A reaction's top is its highest saddle, or what stands in for one, and its products may lie higher still. Its barrier is that top above the whole molecule's bound state, as it's given. No barrier was searched between that state and the gas or a path's start, so the desorption barrier is taken as the binding's size. A reaction's values are those of the site where its path was followed, and its product may lie lower at another. A table of the fastest reaction's rates takes each method's own fastest at each temperature. But on a layer each reaction's way in from the gas was followed too, and gives the top where it's the harder step. A layer's loss counts from the intact layer, with any co-reactant apart. It's that of one of the better-held molecules, so a weaker one may go sooner, and the last ones later. A method that has no value for it is given r²SCAN+rVV10's in the fates. Those and the uptakes are a freshly dosed layer's, before any co-reactant. A star marks what is bound to the surface, and ·H a molecule or ligand that has taken up a hydrogen.", "rates": {"about": "Rates are by transition-state theory, from each named method's energies on r²SCAN+rVV10's structures, with a value for each temperature. The spread is the range of the methods' logarithms. rev-vdW-DF2 and optB88-vdW are close kin, so their agreement shows little. Gases are ideal, with their translation, rigid rotation, symmetry number and spin. Calculated vibrations are r²SCAN+rVV10's harmonic ones, of the whole molecule and of the surface's light atoms that it engages. A small imaginary one counts as real, and any under 50 cm⁻¹ is raised to that. Vibrations from the clean face are r²SCAN+rVV10's harmonic ones for the same sort of state without the inhibitor, so they leave out any entropy that crowding takes. Estimated vibrations come from a rule of ours, which turns a gas's rigid motions into soft vibrations and is fitted to calculated ones, so their prefactors are only typical ones. On 919 calculated states, most of them outside that fit, it misses the free energy's thermal part by 12% on average (about 13-fold in a rate at 280 °C), and by far more with bulky ligands, so it's shifted to match a like calculated state where there is one. Every site is taken to cover 0.2 nm², to match the calculated one, to ignore its neighbours and to trap each molecule that strikes it while it's empty. Desorption follows from that by detailed balance. “At once” marks a constant over kT/h, about 10¹³ s⁻¹, where this theory fails and no spread is given. A reaction's rate is how fast an unreacted site is converted for good, if that were its only reaction. A product can fall back until its by-product leaves, or until a further step uses it up, which is assumed to take a second. Only the time that a site spends unreacted is counted, so a rate can exceed that step's. A reaction with no barrier, whose product lies below the bound molecule, is taken straight from the gas, with no wait as that molecule, so its rate is an upper limit. A layer's group that leaves as a molecule counts as lost only once it's in the gas. An H atom that splits off an arriving molecule on a metal is assumed not to return. The rate includes the wait for a molecule, so it can't exceed the collisions, and methods that all reach that limit may still differ on the barrier. Tunnelling, other conformers and a weakly bound molecule's free gliding are left out, so the spread isn't the whole error. These are single steps on an ideal face, and not rates of growth.", "celsius": [150, 250, 350], "pressures_Pa": {"precursor": 10, "inhibitor": 100, "co-reactant": 100}}, "surfaces": {"Mo(110)": {"is": "bare Mo(110)", "work_function_eV": {"r²SCAN+rVV10": 4.74}}, "SiO₂": {"is": "amorphous SiO₂ with 4.1 OH per nm²", "note": "This is one patch of 1.5 nm² of one glass, whose sites differ from each other and from other patches'. It has strained small rings, and hollows about 5 Å deep.", "its_form_here": "These are the values of another form of the surface, 0.02 eV below the prepared one in r²SCAN+rVV10, to which it relaxed once a molecule was taken off.", "slab's_band_edges_from_the_vacuum_eV": {"r²SCAN+rVV10": {"highest_filled": -7.93, "lowest_empty": -1.73}, "HSE06-D3(BJ)": {"highest_filled": -8.87, "lowest_empty": -1.54}}}}, "precursor_on_the_clean_surfaces": {"Mo(110)": {"cell": "1.12 nm², 64 atoms before the gas, 3×3 k-points and 510 eV", "whole_molecule": {"held_by": "3 bonds between its Si and the face's Mo and 3 bonds between its H and the face's Mo", "shortest_distances_Å": {"its Si to the face's Mo": 2.51, "its H to the face's Mo": 1.79}, "its_most_stretched_bond": "Si–H, by 17%", "bader_charge_of_the_bound_molecule_e": -0.64, "binding_energy_eV": {"r²SCAN+rVV10": -3.29, "rev-vdW-DF2": -2.91, "optB88-vdW": -2.79, "spread": "0.50 eV (15%)"}, "vibrations": "calculated", "desorption": {"log10_prefactor_per_second_at_250_C": 18.6, "log10_rate_constant_per_second": {"r²SCAN+rVV10": [-20.5, -13.0, -8.0], "rev-vdW-DF2": [-16.0, -9.4, -4.9], "optB88-vdW": [-14.5, -8.2, -3.9], "spread": [6.0, 4.8, 4.1]}}}, "fastest_reaction_by_r²SCAN+rVV10_at_250_C": {"equation": "SiH₃(NiPr₂) → SiH₂(NiPr₂)* + H*", "doubts": ["Some of these results are doubtful; see the notes after them."], "sort": "scission of its Si–H bond", "bader_charge_of_the_gas's_atoms_at_its_end_e": -0.91, "vibrations": "calculated", "notes_on_the_results": {"doubts": ["No barrier was found on the path to its product, so its rate is an upper limit."]}}, "other_reactions": [{"equation": "SiH₃(NiPr₂) → SiH₃* + NiPr₂*", "notes_on_the_results": {"doubts": ["At 250 °C its product mostly falls back."]}}, {"equation": "SiH₃(NiPr₂) → C₆H₁₆NSi* + H*, by C–H scission"}]}, "SiO₂": {"cell": "1.45 nm², 101 atoms before the gas, 1×1 k-points and 540 eV", "whole_molecule": {"held_by": "1 hydrogen bond between its N and the face's H", "shortest_distances_Å": {"its N to the face's H": 1.6}, "bader_charge_of_the_bound_molecule_e": 0.12, "binding_energy_eV": {"r²SCAN+rVV10": -1.1, "rev-vdW-DF2": -1.06, "optB88-vdW": -1.37, "HSE06-D3(BJ)": -1.13, "ωB97M-V": -1.09, "spread": "0.31 eV (28%)"}, "vibrations": "calculated", "desorption": {"log10_prefactor_per_second_at_250_C": 19.4, "log10_rate_constant_per_second": {"r²SCAN+rVV10": [7.3, 9.7, 11.2], "rev-vdW-DF2": [7.8, 10.0, 11.5], "optB88-vdW": [4.0, 7.0, 9.0], "HSE06-D3(BJ)": [6.9, 9.3, 10.9], "ωB97M-V": [7.4, 9.7, 11.3], "spread": [3.8, 3.0, 2.5]}}}, "fastest_reaction_by_r²SCAN+rVV10_at_250_C": {"equation": "O–H* + SiH₃(NiPr₂) → O–SiH₃* + HNiPr₂", "sort": "exchange of its NiPr₂ with the face's O–H", "lengths_at_its_top_Å": {"O–H, parting": 2.19, "H–N, forming": 1.02, "Si–O, forming": 1.8}, "reaction_energy_with_the_by_product_in_the_gas_eV": {"r²SCAN+rVV10": -0.7, "rev-vdW-DF2": -0.66, "optB88-vdW": -0.7, "HSE06-D3(BJ)": -0.69, "ωB97M-V": -0.69, "spread": "0.04 eV (6%)"}, "desorption_barrier_of_the_by_product_eV": {"r²SCAN+rVV10": 0.43, "rev-vdW-DF2": 0.38, "optB88-vdW": 0.67, "HSE06-D3(BJ)": 0.51, "ωB97M-V": 0.5, "spread": "0.29 eV (67%)"}, "vibrations": "calculated", "log10_prefactor_per_second_at_250_C": 12.5}, "other_reactions": [{"equation": "O–H* + SiH₃(NiPr₂) → O–SiH₂(NiPr₂)* + H₂", "r²SCAN+rVV10": {"reaction_energy_with_the_by_product_in_the_gas_eV": -1.54, "the_same_with_the_product_settled_to_a_lower_form_which_the_rates_do_not_use_eV": -1.64}}]}}, "inhibitor_on_the_clean_surfaces": {"Mo(110)": {"cell": "1.12 nm², 64 atoms before the gas, 3×3 k-points and 510 eV", "whole_molecule": {"held_by": "2 bonds between its S and the face's Mo", "shortest_distances_Å": {"its S to the face's Mo": 2.42}, "bader_charge_of_the_bound_molecule_e": -0.24, "binding_energy_eV": {"r²SCAN+rVV10": -2.05, "rev-vdW-DF2": -1.85, "optB88-vdW": -1.84, "spread": "0.21 eV (10%)"}, "vibrations": "calculated", "desorption": {"log10_prefactor_per_second_at_250_C": 18.1, "log10_rate_constant_per_second": {"r²SCAN+rVV10": [-5.5, -0.9, 2.1], "rev-vdW-DF2": [-3.1, 1.0, 3.7], "optB88-vdW": [-2.9, 1.1, 3.8], "spread": [2.6, 2.0, 1.7]}}}, "fastest_reaction_by_r²SCAN+rVV10_at_250_C": {"equation": "BuSH → SBu* + H*, by S–H scission", "sort": "scission of its S–H bond", "lengths_at_its_top_Å": {"S–H, parting": 1.41}, "bader_charge_of_the_gas's_atoms_at_its_end_e": -1.1, "vibrations": "calculated", "log10_prefactor_per_second_at_250_C": 12.3}, "other_reactions": [{"equation": "BuSH → C₄H₉S* + H*"}, {"equation": "BuSH → C₄H₉S* + H*, by C–H scission"}]}, "SiO₂": {"cell": "1.45 nm², 101 atoms before the gas, 1×1 k-points and 540 eV", "whole_molecule": {"held_by": "2 hydrogen bonds between its S and the face's H", "shortest_distances_Å": {"its S to the face's H": 2.17}, "bader_charge_of_the_bound_molecule_e": 0.09, "binding_energy_eV": {"r²SCAN+rVV10": -0.94, "rev-vdW-DF2": -0.9, "optB88-vdW": -1.14, "HSE06-D3(BJ)": -1.03, "ωB97M-V": -0.94, "spread": "0.24 eV (26%)"}, "vibrations": "calculated", "desorption": {"log10_prefactor_per_second_at_250_C": 17.4, "log10_rate_constant_per_second": {"r²SCAN+rVV10": [7.6, 9.5, 10.8], "rev-vdW-DF2": [8.1, 9.9, 11.1], "optB88-vdW": [5.2, 7.5, 9.1], "HSE06-D3(BJ)": [6.5, 8.6, 10.0], "ωB97M-V": [7.6, 9.5, 10.8], "spread": [2.9, 2.4, 2.0]}}}, "fastest_reaction_by_r²SCAN+rVV10_at_250_C": {"equation": "OH* + BuSH → SBu* + H₂O", "sort": "condensation of its S–H with the face's O–H group", "lengths_at_its_top_Å": {"S–H, parting": 1.68, "Si–O, parting": 1.74, "H–O, forming": 1.16, "Si–S, forming": 2.47}, "desorption_barrier_of_the_by_product_eV": {"r²SCAN+rVV10": 0.2, "rev-vdW-DF2": 0.06, "optB88-vdW": 0.13, "HSE06-D3(BJ)": 0.06, "ωB97M-V": 0.17, "spread": "0.14 eV (70%)"}, "vibrations": "calculated", "log10_prefactor_per_second_at_250_C": 11.9}, "other_reactions": [{"equation": "BuSH → SBu* + H*, by S–H scission, opening one of the face's Si–O bonds", "notes_on_the_results": {"doubts": ["At 250 °C its product mostly falls back.", "A path with a saddle 0.12 eV lower was passed over, for its poorer product or its other stages."]}}]}}, "inhibitor_layers": {"Mo(110)": {"form": "a layer of C₄H₉S from BuSH, held by S–Mo bonds (BuSH → C₄H₉S* + ½ H₂)", "molecules_in_the_cell": 9, "molecules_per_nm2": 5.9, "height_Å": 7.8, "bonds_to_the_face": {"S–Mo": {"for_each_molecule": 3.0, "mean_Å": 2.52}}, "share_of_the_face_hidden_from_above": 1.0, "widest_opening_from_above_Å": 0.0, "widest_opening_with_one_missing_Å": 0.5, "energy_of_adding_the_first_eV": {"r²SCAN+rVV10": -3.02, "rev-vdW-DF2": -2.81, "optB88-vdW": -2.8, "spread": "0.22 eV (7%)"}, "loss_by_heat": {"equation": "C₄H₉S* → C₄H₉* + S*", "doubts": ["Some of these results are doubtful; see the notes after them."], "reaction_energy_eV": {"r²SCAN+rVV10": -0.21, "rev-vdW-DF2": -0.24, "optB88-vdW": -0.14, "spread": "0.10 eV (48%)"}, "vibrations": "calculated and estimated", "notes_on_the_results": {"doubts": ["By r²SCAN+rVV10 at 250 °C its product mostly falls back, so its rate of crossing is an upper limit on its decomposing by this path.", "In C₄H₉S* → C₄H₉* + S* nothing was followed to the gas. Its products were reached by no joined path, and may still lie far above their lowest places. So the molecule may decompose nearly as fast as it crosses that top.", "Its reaction energy is that of a lower form of the product, to which no way was calculated.", "The layer is crowded, in that its weakest molecule gains 0.7 eV less than a lone one in r²SCAN+rVV10. Any one molecule's loss can relieve that, so a fast loss may only thin the layer."]}}, "loss_by_H₂O": {"equation": "C₄H₉S* + H₂O → BuSH + OH*", "doubts": ["Some of these results are doubtful; see the notes after them."], "note": "In r²SCAN+rVV10 its top is crossed far faster than this, and the rate is set by the escape of what leaves.", "reaction_energy_with_the_by_product_adsorbed_eV": {"r²SCAN+rVV10": 0.27, "rev-vdW-DF2": 0.34, "optB88-vdW": 0.27, "spread": "0.07 eV (26%)"}, "reaction_energy_with_the_by_product_in_the_gas_eV": {"r²SCAN+rVV10": 1.65, "rev-vdW-DF2": 1.54, "optB88-vdW": 1.65, "spread": "0.11 eV (7%)"}, "vibrations": "calculated", "log10_rate_per_molecule_per_second": {"r²SCAN+rVV10": [-10.8, -7.2, -4.8], "rev-vdW-DF2": [-9.4, -6.1, -3.9], "optB88-vdW": [-10.8, -7.2, -4.8], "spread": [1.4, 1.1, 0.9]}, "notes_on_the_results": {"doubts": ["A stretch of its way has no located saddle, and a higher one may lie there.", "This is of H₂O's binding. No bound state of the whole molecule was found.", "The layer is crowded, in that its weakest molecule gains 0.7 eV less than a lone one in r²SCAN+rVV10. Any one molecule's loss can relieve that, so a fast loss may only thin the layer."]}}}, "SiO₂": {"form": "a layer of C₄H₉S from BuSH, held by S–Si bonds, in place of some of the face's OH (BuSH + OH* → C₄H₉S* + H₂O)", "molecules_in_the_cell": 5, "molecules_per_nm2": 3.4, "height_Å": 3.5, "bonds_to_the_face": {"S–Si": {"for_each_molecule": 1.0, "mean_Å": 2.11}}, "share_of_the_face_hidden_from_above": 0.94, "widest_opening_from_above_Å": 1.6, "widest_opening_with_one_missing_Å": 2.4, "face's_protons_left_in_the_cell": {"O–H": 1}, "energy_of_adding_the_first_eV": {"r²SCAN+rVV10": 0.24, "rev-vdW-DF2": 0.19, "optB88-vdW": 0.06, "HSE06-D3(BJ)": 0.06, "ωB97M-V": 0.2, "spread": "0.18 eV (75%)"}, "notes_on_the_results": {"doubts": ["By r²SCAN+rVV10 this form wouldn't be taken up in 100 s at 100 Pa and then stay for a second, between 100 and 300 °C, so the layer may not form.", "At 200 °C, with the inhibitor at 100 Pa and what it gives off at 0.1 Pa, this layer's free energy is about 1.7 eV a cell above that of the clean face, by r²SCAN+rVV10 and a lone molecule's thermal terms. So it would fill only with more of the inhibitor, or less of that gas."]}}}, "precursor_on_a_full_layer": {"Mo(110)": {"note": "These take the layer as given, though r²SCAN+rVV10 doesn't show it to stay at 150 or 250 or 350 °C.", "cell": "1.54 nm², with 214 atoms in the slab and its layer, 2×2 k-points and a cutoff of 510 eV", "not_searched": ["The clean face's reaction SiH₃(NiPr₂) → C₆H₁₆NSi* + H*, by C–H scission wasn't searched here."], "whole_molecule": {"held_by": "no bond or hydrogen bond, going by distances", "shortest_distances_Å": {"its Si to an inhibitor's H": 2.94}, "height_of_its_Si_above_the_undisturbed_layer's_highest_heavy_atom_Å": 3.1, "bader_charge_of_the_bound_molecule_e": 0.01, "binding_energy_eV": {"r²SCAN+rVV10": -0.42, "rev-vdW-DF2": -0.38, "optB88-vdW": -0.57, "spread": "0.19 eV (45%)"}, "vibrations": "estimated", "desorption": {"log10_rate_constant_per_second": {"r²SCAN+rVV10": ["at once", "at once", "at once"], "rev-vdW-DF2": ["at once", "at once", "at once"], "optB88-vdW": [12.3, "at once", "at once"]}}}}, "SiO₂": "It wasn't calculated, since this layer isn't shown to stay at any of these temperatures, by any of the methods."}, "precursor_on_a_layer_with_one_molecule_missing": {"Mo(110)": {"note": "These take the layer as given, though r²SCAN+rVV10 doesn't show it to stay at 150 or 250 or 350 °C.", "cell": "1.54 nm², with 200 atoms in the slab and its layer, 2×2 k-points and a cutoff of 510 eV", "not_searched": ["The clean face's reaction SiH₃(NiPr₂) → C₆H₁₆NSi* + H*, by C–H scission wasn't searched here."], "whole_molecule": {"held_by": "no bond or hydrogen bond, going by distances", "shortest_distances_Å": {"its Si to an inhibitor's H": 2.94}, "height_of_its_Si_above_the_undisturbed_layer's_highest_heavy_atom_Å": 3.1, "bader_charge_of_the_bound_molecule_e": 0.01, "binding_energy_eV": {"r²SCAN+rVV10": -0.4, "rev-vdW-DF2": -0.43, "optB88-vdW": -0.66, "spread": "0.26 eV (65%)"}, "vibrations": "estimated", "desorption": {"log10_rate_constant_per_second": {"r²SCAN+rVV10": ["at once", "at once", "at once"], "rev-vdW-DF2": ["at once", "at once", "at once"], "optB88-vdW": [11.2, 12.4, "at once"]}}}, "fastest_reaction_by_r²SCAN+rVV10_at_250_C": {"doubts": ["Some of these results are doubtful; see the notes after them."], "sort": "scission of its Si–H bond", "reaction_energy_eV": {"r²SCAN+rVV10": -0.74, "rev-vdW-DF2": -0.26, "optB88-vdW": -0.23, "spread": "0.51 eV (69%)"}, "vibrations": "from the clean face and estimated", "log10_prefactor_per_second_at_250_C": 12.1, "notes_on_the_results": {"doubts": ["A constrained structure stands in for its transition state, so its rate is rough.", "Its top is a structure with the whole precursor held where its way in between the inhibitors was hardest in the learned potential. That top, and so the barrier, are those of getting in between the inhibitors, and not of the change in bonds.", "Other bonds changed too, or an inhibitor was pushed up, and the energies include that."]}}}, "SiO₂": "It wasn't calculated, since this layer isn't shown to stay at any of these temperatures, by any of the methods."}, "comparison": {"about": "These are calculated steps on ideal slabs, and no forecast of whether or where a film grows, even where the methods agree. A rule that we built on such steps called 22 of 50 published cases of selective deposition rightly (44%), where always saying “no selectivity” gets 25. What follows comes from the same states as the rates above. The precursor's uptake is how often an empty site gains it for at least a second. Where the bound molecule stays that long, every collision is assumed to count, less any that a calculated saddle before that state turns back. Otherwise it's the collisions times the chance of its likeliest reaction that leaves its central atom there. It has a range where a product can fall back or carry that atom off, or where the whole molecule, if it ignored its neighbours, would fill most sites but leaves within a second, as the further step that uses that state up takes a second or no time. Where r²SCAN+rVV10 has a by-product leave within that second, its calculated exit is the further step, and gives no range. By our own criterion the inhibitor stays where a lone molecule takes the layer's form within 100 s at 100 Pa, and then can't return to the gas within a second. A form that loses an H to a metal, or an acidic one to a bare metallic nitride's N or a metal's adsorbed O (whose hop to the metal is assumed), stays instead unless it's over 0.2 eV uphill in free energy, with that H adsorbed or gone as H₂ at 0.1 Pa, and always where we lack the H's energy. The layer is then taken to be complete, unless heat removes one of its molecules, or takes one over the top of a scission on a metal (other than a β hydrogen's), within a second, which may only thin it, and the precursor then has no rate. Nor has it where a form that wouldn't last crosses such a top, or loses one of two fragments other than H, sooner than it returns to the gas. Otherwise, where no form stays the surface is taken to be clean, though a few molecules may still break there, and where only another form does, whose layer wasn't calculated, the precursor has no rate. A layer is full by our own cut-off on what a further molecule gains, and a missing molecule's site is as it was before the inhibitor came. Further bonds, cross-links and reactions of a molecule's leftover ligands are left out, and only a few sorts of loss were searched. A form that has given off a by-product is assumed not to return, though on a hydroxylated oxide it might, by taking a neighbouring OH's proton.", "the_inhibitor's_fate": {"Mo(110)": {"r²SCAN+rVV10": ["thins or decomposes", "thins or decomposes", "thins or decomposes"], "rev-vdW-DF2": ["thins or decomposes", "thins or decomposes", "thins or decomposes"], "optB88-vdW": ["thins or decomposes", "thins or decomposes", "thins or decomposes"]}, "SiO₂": {"r²SCAN+rVV10": ["reacts too slowly to stay", "reacts too slowly to stay", "reacts too slowly to stay"], "rev-vdW-DF2": ["reacts too slowly to stay", "reacts too slowly to stay", "reacts too slowly to stay"], "optB88-vdW": ["reacts too slowly to stay", "reacts too slowly to stay", "reacts too slowly to stay"], "HSE06-D3(BJ)": ["reacts too slowly to stay", "reacts too slowly to stay", "reacts too slowly to stay"], "ωB97M-V": ["reacts too slowly to stay", "reacts too slowly to stay", "reacts too slowly to stay"]}}, "log10_of_the_precursor's_uptake_on_Mo(110)_over_that_on_SiO₂": {"without the inhibitor": {"r²SCAN+rVV10": [0.0, 0.4, 1.2], "rev-vdW-DF2": [0.1, 1.0, 1.9], "optB88-vdW": [0.0, 0.0, 0.1], "spread": [0.1, 1.0, 1.8]}}, "at_250_C": {"without the inhibitor": "By r²SCAN+rVV10, on Mo(110) the precursor binds by 3.3 eV and stays, and is assumed to be taken up at every collision, which is an upper limit, as any barrier on its way in is left out. On SiO₂ the precursor is taken up by reacting (O–H* + SiH₃(NiPr₂) → O–SiH₃* + HNiPr₂), at about 10^4 s⁻¹. Its calculated uptake is within tenfold on the two by r²SCAN+rVV10 and optB88-vdW, but at least tenfold faster on Mo(110) by rev-vdW-DF2. It's over 1 s⁻¹ on both by all 3 methods."}}, "run_times": {"about": "Measured hours of all the calculations that this pair draws on, most of which other records share. A card is a GPU.", "programs": ["dft", "dft", "PET-MAD-S 1.6.0", "simple-dftd3 1.7"], "r²SCAN+rVV10": {"core_hours": 1385.47}, "rev-vdW-DF2": {"core_hours": 236.55}, "optB88-vdW": {"core_hours": 255.24}, "HSE06-D3(BJ)": {"core_hours": 17.93, "card_hours": 0.09}, "ωB97M-V": {"core_hours": 60.73, "card_hours": 0.15}, "searches, and other runs": {"core_hours": 764.12, "card_hours": 0.25}}}